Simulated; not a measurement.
{"formula": "Sr2NF", "space_group": "Fd-3m", "property": "point defect", "of": {"defect": "S on N's site"}, "method": {"name": "HSE06 supercell at one k-point, with the atoms held where r²SCAN left them after a search in PBEsol, and corrected for its size", "program": "VASP 6.6.1, with our DFT code for the band gap and the permittivities, and pydefect 0.10.1 for the correction", "known_error": "Twenty donors' levels were 0.13 eV from measured ones on average, but the eight deeper than 0.1 eV were 0.3 off and the worst 1.2."}, "notes": ["Charges from +1 to −1 were calculated, in a supercell of 64 atoms whose images lie 10.6 Å apart. There, at one mean-value k-point, away from Γ, VASP relaxed seven defect structures with PBEsol, and then, with r²SCAN, the best at each charge that the defect held. A relaxation stops, often at its first step in the second functional, once it is predicted to gain under 4 meV more in the first or 8 meV in the second, and that gain is counted. One that runs out of steps may have up to 50 meV left. The size correction (after Kumagai and Oba) uses a static permittivity of 21.", "Only the nearest neighbours are listed, so longer bonds may be left out.", "The remaining notes are on the crystal's structure and ground state.", "The gap in r²SCAN is typically 20 to 30% too narrow, by our tests."], "caution": "Some of these results are doubtful; see the notes after them.", "values": {"host_band_gap_eV": 2.45, "stable_charges": [1, 0], "transition_levels": [{"charges": "+1/0", "above_valence_band_eV": 2.44, "below_conduction_band_eV": 0.01, "kind": "shallow donor"}]}, "structure": {"origin_choice": 2, "cell": {"a": 10.644}, "sites": [["Sr", "32e", 0.2411, 0.2411, 0.2411], ["N", "16c", 0, 0, 0], ["F", "16d", 0.5, 0.5, 0.5]], "relaxed_in": "r²SCAN", "starting_structure": "a calculated one from the Open Quantum Materials Database"}, "ground_state": {"method": "r²SCAN", "program": "our DFT code", "energy_above_hull_meV_per_atom": 0, "magnetic_order": "none"}, "notes_on_the_results": {"notes": ["VASP then ran HSE06 on two of the defect's structures and on the perfect cell, with the atoms held. Those are the states that were stable in r²SCAN or might become so, and the hybrid hasn't tested any other charge. The valence-band top is the perfect cell's highest level, moved by r²SCAN's step from its k-point to the true top, and the gap of 2.4 eV is HSE06's by our DFT code.", "As the Fermi level rises through the gap, the defect's charge goes from +1 to 0. (+1/0) is shallow: no deeper state of its electron was found, and a hydrogen-like model with a calculated band mass of 0.41 free-electron masses binds it by roughly 0.013 eV. No negative state was found to be stable in the gap.", "Counting from the valence-band top, the study from r²SCAN's energies, in the same gap, has (+1/0) shallow, about 0.013 eV from the conduction-band bottom by a hydrogen-like model.", "At a charge of +1, it has 6 Sr at 2.81 Å, where N had 6 Sr at 2.57 Å.", "In HSE06 some of the charge is in a band at a charge of 0, so that state is left out.", "At a charge of −1 the extra electrons spread widely from each of the search's usual starting structures that settled in PBEsol, whose conduction band lies too low. So three distorted starting structures were relaxed again at a k-point where that band lies 0.83 eV higher. None gave a settled structure with those electrons localised in the gap. A DX centre isn't ruled out.", "These further numbers aren't settled. A state at a charge of 0 isn't counted, since some of the charge is in a band. If it is counted, then by HSE06's own states, at +1 and 0, (+1/0) lies 0.27 eV inside the conduction band. The energy of so spread an electron depends on the cell. At its one k-point, the perfect crystal's lowest empty level lies 0.53 eV above the conduction-band bottom, and the electron gains up to 0.11 eV by exchange with itself.", "A shallow level's depth isn't the hybrid's own, since the model takes its mass and permittivity from the study in r²SCAN. HSE06 often makes so wide a gap too narrow, by a few tenths of an eV or, in the widest, by over 2 eV, so levels may lie further from one edge or both than is given, and one just inside the true gap may be missed.", "Another form of this crystal is 2 meV per atom lower, so this one may be unstable to a distortion that this supercell can't hold."]}, "run_times": {"this_property": ["Our DFT code, r²SCAN single point (16 atoms, 3×3×3 k-mesh): 6 s on 4 vCPUs (AMD EPYC).", "Our DFT code, HSE06 single point with band energies (16 atoms, 3×3×3 k-mesh, bands at 2 k-points): 37 s on 16 vCPUs (AMD EPYC).", "Our DFT code, r²SCAN single point with band energies (16 atoms, 4×4×4 k-mesh, bands at 4 k-points): 9 s on 4 vCPUs (AMD EPYC).", "Our DFT code, r²SCAN DFPT Γ-point phonons, permittivity and Born charges with their ground state (16 atoms, 4×4×4 k-mesh, further k-points of its own for the field's response): 23 s on 16 vCPUs (AMD EPYC).", "pydefect, finite-size charge corrections, 7 runs: 2 to 3 s each on 4 vCPUs, summing to 19 s.", "Its runs, timed or not, include those on the perfect crystal, and the semilocal search for the defect's structures."]}}